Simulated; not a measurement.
{"formula": "FeTa2F12", "space_group": "P-1", "property": "lattice thermal conductivity", "of": {"temperature_K": 600}, "method": {"name": "the phonons' Boltzmann equation with three-phonon, four-phonon and isotope scattering but none by spins, and wave-like tunnelling between branches, on forces from r²SCAN+U+rVV10", "program": "The DFT code, phono3py 4.13 and FourPhonon 1.3, with our own scripts for the force constants", "known_error": "In our tests near 300 K, some in PBEsol, crystals that were too anharmonic for this method or had imaginary modes came out at 0.3 to 4 times the measured value."}, "notes": ["The crystal is taken as perfectly ordered, and any mixing of its elements on one kind of site, as in a solid solution, would usually lower the conductivity, and greatly if their masses differ widely.", "The forces are those of the ferromagnetic state that was calculated, at 0 K. Heat that the spins carry is left out, and so is their scattering of phonons. That scattering would lower the lattice's part, above all where the spins are disordered. In our test at 300 K, MnF₂, MnO and MnTe, and NiO and Fe₂O₃ with a U, came out at 0.7 to 1.4 times their measured conductivities, but Cr₂O₃ at 3.4 times.", "An element's sites are numbered in the order in which the structure lists them.", "Wavevectors q are in the reciprocal axes of the conventional cell.", "The values leave out spin–orbit coupling.", "The remaining notes are on the crystal's structure and ground state.", "In our tests on five chlorides and bromides, the gap in r²SCAN with a U was up to 1.5 eV too narrow. We have tested no fluoride, whose gap may be several eV too narrow.", "r²SCAN+U+rVV10 can choose the wrong magnetic order, or give one to a crystal that really has none."], "caution": "Some of these results are doubtful; see the notes after them.", "values": {"conductivity_W_per_m_K": null}, "structure": {"cell": {"a": 4.951, "b": 5.443, "c": 8.731, "alpha": 74.61, "beta": 90.15, "gamma": 63.06}, "sites": [["Fe", "1a", 0, 0, 0], ["Ta", "2i", 0.2586, 0.517, 0.7266], ["F", "2i", 0.0323, 0.2608, 0.4528], ["F", "2i", 0.0061, 0.7308, 0.8663], ["F", "2i", 0.0719, 0.2655, 0.7994], ["F", "2i", 0.4511, 0.742, 0.0688], ["F", "2i", 0.4515, 0.7441, 0.71], ["F", "2i", 0.4608, 0.7357, 0.3711]], "relaxed_in": "r²SCAN+U+rVV10 (U = 2.5 eV on Fe)", "starting_structure": "a guess, made by putting other elements into another crystal's structure, and relaxing or resizing it with learned potentials"}, "ground_state": {"method": "r²SCAN+U+rVV10", "program": "dft", "energy_above_hull_meV_per_atom": 0, "magnetic_order": "ferromagnetic", "kind_of_order_is_decided_in_this_method": false}, "notes_on_the_results": {"notes": ["Those differ slightly, which adds to the error of any difference between the runs, and can by itself fail a check.", "The conductivity isn't settled, since at 600 K the calculated widths of its phonons are on average 18.4% of their frequencies, counting none as over 100%, and we trust this perturbation theory only up to 8%. Without four-phonon scattering, whose calculated rates are unsure once they are so high, the mean width would be 7.8%. The fitted force constants give no imaginary phonon.", "Much of the heat would pass by tunnelling between modes, which this method overestimates in a crystal of weakly bound layers, chains or molecules. The solution itself came to 0.84 W/(m K), as a mean over directions. That and the figures below may be far off, and count as no values. In our tests, crystals that were too anharmonic mostly came out at 0.4 to 0.9 times their measured conductivities, but CuI at 4 times. The force constants were fitted to the forces in 142 randomly displaced supercells, with Born charges found by perturbation theory with PBEsol+U, on the crystal as relaxed in that, with a U of 3.5 eV on Fe.", "By direction, the solution came to 0.84 W/(m K) along a, 0.90 along b and 0.78 along c. The lowest isn't settled, since much of it is tunnelling between modes, which this method overestimates across weakly bound layers or chains.", "The heat capacity is 2.93 MJ/(m³ K). In displacements as large as classical thermal motion's, the cubic forces are 27% of the harmonic ones. The strongest bonds set that figure, which says little of a loosely held atom. Over all the modes, most of which carry little heat, the phonons' widths are on average 18.4% of their frequencies, and would be 7.8% without four-phonon scattering. Four-phonon collisions make 40% of the scattering of those that carry the heat.", "Half of the heat is carried by phonons below 39 cm⁻¹, and nine tenths below 529, in a spectrum that reaches 736 and whose widest gap runs from 362 to 434. Half is carried by free paths of over 1.6 nm, in modes that hold 1.6% of the heat capacity. Half is carried by phonons that are faster than 1.6 km/s, and half by those that live longer than 1.1 ps. These medians follow whichever modes still carry the heat, so more scattering can raise them.", "By frequency, in steps of 100 cm⁻¹ from zero, the shares of the heat are 70, 7, 8, 1, 2 and 8%, with 4% above 600. By branch, counted from the lowest at each wavevector, the first 6 carry 23, 23, 18, 2, 2 and 1%, and the other 39 together 31%.", "These are the 8 modes with the largest shares of the heat on this mesh of 495 wavevectors, each with its number of equivalent wavevectors, its frequency, speed and lifetime, and their joint share: branch 3 at q = (0, 1/9, 0), ×2, 24 cm⁻¹, 2.9 km/s, 4.9 ps, 2.2%; branch 3 at q = (1/11, 1/9, 0), ×2, 22 cm⁻¹, 2.9 km/s, 4.8 ps, 2.1%; branch 2 at q = (1/11, 0, 0), ×2, 11 cm⁻¹, 1.9 km/s, 10 ps, 1.8%; branch 2 at q = (0, 1/9, 0), ×2, 14 cm⁻¹, 2.0 km/s, 8.6 ps, 1.8%; branch 2 at q = (1/11, 1/9, 0), ×2, 14 cm⁻¹, 2.1 km/s, 6.8 ps, 1.6%; branch 1 at q = (1/11, 0, 0), ×2, 9 cm⁻¹, 2.0 km/s, 7.9 ps, 1.5%; branch 1 at q = (0, 1/9, 0), ×2, 13 cm⁻¹, 1.8 km/s, 8.9 ps, 1.5%; branch 3 at q = (1/11, 0, 0), ×2, 19 cm⁻¹, 2.7 km/s, 3.8 ps, 1.4%. The modes nearest Γ also stand for the longer waves that the mesh misses, so their shares, and those of the lowest frequencies, depend on the mesh. The four-phonon rates are sampled at random, so the lifetime and share of a mode that is scattered mostly that way can be far off.", "It would be 32% higher without four-phonon scattering, the same with one isotope of each element, and the same by relaxation times. Tunnelling between modes gives 67% of it, or 0.56 W/(m K), which is left out of the shares of the heat above. Our own correction for the longest sound waves, which phono3py's mesh samples poorly, gives 4% of the conductivity. In grains of 100 nm, whose walls scatter every phonon, it is 0.83 W/(m K), or 99% as much. That includes 0.56 W/(m K) of tunnelling, which was calculated again with the walls' scattering added to the modes' widths. Of the heat in those grains, tunnelling aside, half is carried below 40 cm⁻¹ and nine tenths below 535, and the lowest three branches carry 62%. Tunnelling isn't calculated again for the mean values without four-phonon scattering and with one isotope of each element, but is held at 0.56 W/(m K).", "By the fitted force constants, the lowest optical mode at Γ is 61 cm⁻¹, with 57% of its kinetic energy on Ta and 43% on F (17% on F5); and the lowest mode of the waves that double the cell, at q = (0, 0, 1/2), is 26 cm⁻¹, moving the atoms mostly along b, with 55% of its kinetic energy on Ta and 35% on F. Under 40 cm⁻¹ the fit can be off by tens of cm⁻¹, and can hide a weak instability. A mode can be low because its atoms are heavy, so these shares needn't show which atom is held most loosely.", "At 600 K its phonons are strongly damped. Heat then also shifts their frequencies, which is left out, and can change the value by a third or more.", "A separate calculation of its harmonic spectrum, by frozen waves, found no imaginary mode at its own wavevectors.", "The remaining notes are on the crystal's structure and ground state.", "The magnetic order is undecided, since the lowest states are too close to rank with confidence.", "The gap depends on the order: in r²SCAN+U+rVV10 and on the same k-points, another state, with opposed spins and no net moment, has a gap that is 0.05 eV wider."]}, "run_times": {"this_property": ["Drawing of randomly displaced supercells: 2 s on 4 vCPUs (AMD EPYC).", "r²SCAN+U+rVV10 single point, 141 runs (spin-polarised): from 21 s (45 atoms, 12 k-points) to 4.3 min (75 atoms, 2×2×2 k-mesh) on 16 vCPUs, summing to 2.5 h.", "r²SCAN+U+rVV10 single point, 5 runs (60 atoms, spin-polarised): from 11 min (6 k-points) to 23 min (2×2×2 k-mesh) on 16 vCPUs (AMD EPYC), summing to 80 min.", "r²SCAN+U+rVV10 single point, with its SCF unconverged (60 atoms, 6 k-points, spin-polarised): 8.2 min on 16 vCPUs (AMD EPYC).", "PBEsol+U single point, 4 runs (15 atoms, spin-polarised): from 8 s (24 k-points, light settings) to 24 s (60 k-points) on 4 vCPUs (AMD EPYC), summing to 63 s.", "PBEsol+U search for the lowest filling of the orbitals, 2 runs (15 atoms, spin-polarised, light settings): 9 s (12 k-points) and 45 s (18 k-points) on 4 vCPUs (AMD EPYC).", "PBEsol+U relaxation, 3 runs (15 atoms, spin-polarised): from 11 s (40 k-points, 2 steps) to 40 s (60 k-points, 14 steps) on 16 vCPUs (AMD EPYC), summing to 81 s.", "PBEsol+U single point with band energies, 2 runs (15 atoms, 168 k-points, spin-polarised): 17 s (bands at 28 k-points) and 20 s (bands at 134 k-points) on 16 vCPUs (AMD EPYC).", "PBEsol+U DFPT permittivity and Born charges with their ground state (15 atoms, 40 k-points, further k-points of its own for the field's response, spin-polarised): 99 s on 16 vCPUs (AMD EPYC).", "phono3py and FourPhonon, phonon Boltzmann transport with three-phonon scattering and randomly sampled four-phonon processes, after a fit of force constants to given forces (15 atoms, 495 three-phonon q-points): 12 min on 16 vCPUs (AMD EPYC).", "Together these used 68 vCPU-hours."]}}